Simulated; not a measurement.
{"formula": "Ag3TaS4", "space_group": "P-43m", "property": "Bader charges", "method": {"name": "r²SCAN+rVV10, with Bader's analysis of the density", "program": "our DFT code", "known_error": "In our tests on over 100 crystals, our DFT code's and VASP's mean charges of an element differed by 0.01 e in the median, and by about 0.3 e at most, in perchlorates, where our DFT code's match a calculation with all the electrons."}, "notes": ["A Bader charge is not an oxidation state: in a salt it's usually smaller, and in an alloy it also counts how the atoms share the space.", "Our own script averages the atoms' charges, and gives any maximum of the density on a bond between two like atoms of a non-metal or metalloid to those atoms.", "The values leave out spin–orbit coupling.", "The remaining notes are on the crystal's structure and ground state.", "r²SCAN+rVV10 puts Cu's and Ag's filled d levels too high, so such a compound's gap is typically 0.6 to 1.1 eV too narrow, and can close."], "values": {"mean_charges_e": {"Ag": 0.4, "Ta": 1.95, "S": -0.78}, "mean_basin_volumes_Å3": {"Ag": 22.9, "Ta": 13.7, "S": 30.7}}, "structure": {"cell": {"a": 6.015}, "sites": [["Ag", "3c", 0, 0.5, 0.5], ["Ta", "1b", 0.5, 0.5, 0.5], ["S", "4e", 0.2762, 0.2762, 0.2762]], "relaxed_in": "r²SCAN+rVV10", "starting_structure": "a calculated one, made by putting other elements into a structure from the Materials Project or the Crystallography Open Database and relaxing it with the learned potential PET-OMat"}, "ground_state": {"method": "r²SCAN+rVV10", "program": "our DFT code", "energy_above_hull_meV_per_atom": 34, "magnetic_order": "none"}, "notes_on_the_results": {"notes": ["The basins leave out 6% of the cell, where the density is under 0.001 electrons per bohr³."]}, "run_times": {"this_property": ["Our DFT code, r²SCAN+rVV10 single point with Bader charges (8 atoms, 256 k-points): 16 s on 4 vCPUs (AMD EPYC)."]}}